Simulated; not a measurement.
{"title": "SiH₂Cl₂(g) → SiH₂Cl* + Cl*, at the two atoms of one dimer (bare Ge and bare Si) on otherwise H-covered Ge(001)-2×1", "sort": "dissociative adsorption", "process": "epitaxy on Ge from the vapour, or its doping, pretreatment or contamination", "equation": "SiH₂Cl₂(g) → SiH₂Cl* + Cl*", "surface": "H-covered Ge(001)-2×1: rows of dimers, eight to a cell. Each dangling bond bears H, except at the reacting site. The site is the two atoms of one dimer (Ge and Si), which are bare. What it costs to uncover a site isn't counted. In the equation, * marks a group on the surface.", "molecules": ["dichlorosilane"], "series": [{"series": "dissociative adsorption, as the site's atoms change (reaction: SiH₂Cl₂(g) → SiH₂Cl* + Cl*; crystal: Ge; face: (001)-2×1; cover of the other sites: H; site: the two atoms of one dimer)", "what_changes": "the site's atoms", "here": "at the two atoms of one dimer (bare Ge and bare Si)"}, {"series": "dissociative adsorption, as the reaction changes (crystal: Ge; face: (001)-2×1; cover of the other sites: H; at the two atoms of one dimer (bare Ge and bare Si))", "what_changes": "the reaction", "here": "SiH₂Cl₂(g) → SiH₂Cl* + Cl*"}], "method": {"slab": "The slab has 7 atomic layers, and was built at the bulk's r²SCAN+rVV10 lattice constants. Its lowest two layers are held, as is the underside's ending of H. The top's reconstruction and cover were chosen, and weren't tested against others. For this record DFT relaxed all but the 64 held atoms of the slab's 158 (Ge₁₁₁SiH₄₆), in a periodic cell of 16.00 by 16.00 Å at 90° (2.56 nm²) that is 27.5 Å high.", "dft": "Plane-wave PAW DFT in our DFT code, with a cutoff of 510 eV (around which the plane waves fade out), the single k-point (0.25, 0.25), Gaussian smearing of 0.02 eV and a dipole correction. Each gas is one molecule in a box, at the same cutoff. Structures were converged on r²SCAN+rVV10's own forces, to 0.03 eV/Å unless a doubt says otherwise, by our optimiser, in which a learned potential only chooses the next point. Each energy is then a single point with a search for lower electronic states, magnetic ones included. The values in HSE06-D3(BJ), rev-vdW-DF2 and RPBE are such single points on r²SCAN+rVV10's structures, and not those methods' own minima or saddles. RPBE has no dispersion term, so can put a state that dispersion binds, as it does a large adsorbed molecule, far too high.", "search": "Paths were searched with the potential PET-MAD (PET-MAD-S 1.6, learned from r²SCAN without spin), with D3(BJ) added. From 2 choices of reacting atoms it relaxed 110 poses with the bonds half made, tried to climb from 17 of them to saddles, and drove the bonds from 10 other starts, and found 10 paths, repeats included. The choices were of these sorts: SiH₂Cl goes to the Ge atom and Cl to the Si atom; SiH₂Cl goes to the Si atom and Cl to the Ge atom. 3 of the lowest paths were then tried in DFT. The record gives one that runs downhill from the gas if there is one, and otherwise the lowest, preferring those without side reactions. Each saddle has a negative curvature in DFT, and was followed down on both sides. A lower path, or another reaction altogether, may exist. Any barrier between the gas and the path's start wasn't searched for in DFT.", "clusters": "A value “on a cluster” is the slab's in HSE06-D3(BJ), plus the named method's less HSE06-D3(BJ)'s on H14Cl2Ge8Si2, which is cut from each structure around the reacting atoms, with H on its 12 cut bonds. A gas is its own cluster. Those runs are our DFT code's, all-electron and scalar-relativistic, with the functionals in x2c-TZVPPall with added diffuse functions, and with no counterpoise correction. Whatever the cluster leaves out, such as most of a molecule's binding by dispersion, stays the hybrid's. As a test of the cut, the change from r²SCAN+rVV10 to HSE06-D3(BJ) in the barrier differs by 0.00 eV between cluster and slab, or 4% of that value.", "zero_point_terms": "They are harmonic, from the vibrations of 11 atoms at and around the reacting bonds, with all the others held. Each is for r²SCAN+rVV10's own states, and needn't suit a method whose value is between others.", "warnings": "The optimiser's points go through the program's interface for dynamics, which can warn of a trajectory's energy whenever the search jumps to an unrelated structure. A real change of electronic state at a given structure shows against its single point, and is then listed as a doubt."}, "known_errors": ["This sort of step missed our check against measurements. Against 3 measured activation energies of hydrides' and HCl's sticking on Si(001) and Ge(001), with zero-point terms added and the lowest of our mechanisms for each, r²SCAN+rVV10 was off by 0.33 eV on average (98% of their mean size), and too low in each. On the same structures the error was 0.26 eV (77%) in HSE06-D3(BJ), 0.21 eV (62%) in rev-vdW-DF2, 0.19 eV (57%) in RPBE. An apparent activation energy of sticking is only a rough measure of the saddle's energy from the gas.", "In 94 random steps of this kind, a second search with two to four times the tries found a path more than 0.1 eV lower, or one with no barrier, in 6, where barriers averaged 1.0 eV. Six slower ones hadn't ended, and neither search can find a mechanism that wasn't among its routes.", "On our structures, mostly of non-metals, VASP's single points repeated 133 of r²SCAN+rVV10's barriers to 0.008 eV on average (1% of their mean size), and 159 reaction energies to 0.012 eV (1%). A finer k-mesh moved such values by under 0.01 eV on average (under 1%), and by 0.17 eV at most.", "Energies are electronic ones, extrapolated to no smearing, with no zero-point, thermal or entropy terms and no spin–orbit coupling. They hold for this slab and coverage, and the slab's size wasn't varied for this case."], "doubts": ["Some of these results are doubtful; see the notes after them."], "reacting_bonds": {"site_and_mechanism": "SiH₂Cl goes to the Ge atom and Cl to the Si atom", "bonds_to_form": ["Si159–Ge11", "Cl160–Si12"], "bonds_to_break": ["Si159–Cl160"]}, "outcome": "One saddle was found on the path.", "values": [{"quantity": "barrier", "definition": "The energy of the saddle less that of the path's start.", "eV": {"r²SCAN+rVV10": 0.1, "HSE06-D3(BJ)": 0.1, "rev-vdW-DF2": 0.19, "RPBE": 0.22, "ωB97M-V on a cluster": 0.19}, "agreement": "The slab's 3 methods with dispersion span 0.09 eV.", "zero_point_term_to_add_eV": {"r²SCAN+rVV10": -0.01}}, {"quantity": "saddle's energy from the gas", "definition": "The energy of the saddle less that of the reactants apart. It's negative where the saddle lies below the gas's level.", "eV": {"r²SCAN+rVV10": -0.28, "HSE06-D3(BJ)": -0.4, "rev-vdW-DF2": -0.16, "RPBE": 0.34, "ωB97M-V on a cluster": -0.31}, "agreement": "The slab's 3 methods with dispersion agree on the sign, and span 0.24 eV, or 86% of r²SCAN+rVV10's value. RPBE, without dispersion, has the opposite sign to r²SCAN+rVV10.", "zero_point_term_to_add_eV": {"r²SCAN+rVV10": 0.0}}, {"quantity": "reverse barrier", "definition": "The energy of the saddle less that of the path's end.", "eV": {"r²SCAN+rVV10": 1.74, "HSE06-D3(BJ)": 1.78, "rev-vdW-DF2": 1.55, "RPBE": 1.54, "ωB97M-V on a cluster": 1.81}, "agreement": "The slab's 3 methods with dispersion span 0.23 eV, or 13% of r²SCAN+rVV10's value.", "zero_point_term_to_add_eV": {"r²SCAN+rVV10": -0.01}}, {"quantity": "largest rise", "definition": "Each method's own largest rise from one state to a later one, between the reactants and the products, among the states that it calculated. In r²SCAN+rVV10 it's from the path's start to the saddle.", "eV": {"r²SCAN+rVV10": 0.1, "HSE06-D3(BJ)": 0.1, "rev-vdW-DF2": 0.19, "RPBE": 0.34, "ωB97M-V on a cluster": 0.19}, "agreement": "The slab's 3 methods with dispersion span 0.09 eV.", "zero_point_term_to_add_eV": {"r²SCAN+rVV10": -0.01}}, {"quantity": "adsorption energy", "definition": "The energy of the path's start less that of the reactants apart. It's negative where the gas binds, before it reacts. Only places near the reacting sites were searched.", "eV": {"r²SCAN+rVV10": -0.38, "HSE06-D3(BJ)": -0.5, "rev-vdW-DF2": -0.35, "RPBE": 0.11, "ωB97M-V on a cluster": -0.51}, "agreement": "The slab's 3 methods with dispersion agree on the sign, and span 0.15 eV, or 39% of r²SCAN+rVV10's value. RPBE, without dispersion, has the opposite sign to r²SCAN+rVV10.", "zero_point_term_to_add_eV": {"r²SCAN+rVV10": 0.01}}, {"quantity": "reaction energy", "definition": "The energy of the path's end less that of the reactants apart. It's negative where the step releases energy. The product is the minimum in which this path ends, and may not be the lowest.", "eV": {"r²SCAN+rVV10": -2.02, "HSE06-D3(BJ)": -2.18, "rev-vdW-DF2": -1.71, "RPBE": -1.2, "ωB97M-V on a cluster": -2.13}, "agreement": "The slab's 3 methods with dispersion agree on the sign, and span 0.47 eV, or 23% of r²SCAN+rVV10's value. RPBE, without dispersion, has the same sign as r²SCAN+rVV10.", "zero_point_term_to_add_eV": {"r²SCAN+rVV10": 0.02}}, {"quantity": "reaction energy to the lowest product found", "definition": "The same equation's energy, to the lowest product of a separate search over sites and conformers, which a learned potential proposed and DFT relaxed. No path to that product was calculated. This case's series take this value. Its route or site, before it relaxed: SiH₂Cl goes to the Ge atom and Cl to the Si atom. In it Ge11 is bonded to Si159, Ge23, Si12 and Ge27; Si12 is bonded to Cl160, Ge28, Ge24 and Ge11; Si159 is bonded to H162, H163, Cl161 and Ge11; Cl160 is bonded to Si12.", "eV": {"r²SCAN+rVV10": -2.13, "HSE06-D3(BJ)": -2.31, "rev-vdW-DF2": -1.81, "RPBE": -1.2}, "agreement": "The slab's 3 methods with dispersion agree on the sign, and span 0.50 eV, or 23% of r²SCAN+rVV10's value. RPBE, without dispersion, has the same sign as r²SCAN+rVV10."}], "rate_constants": {"about": "log₁₀ of rates in s⁻¹ over one saddle at one site, by harmonic transition-state theory. Each takes its method's energies, and r²SCAN+rVV10's quantum vibrations of the atoms that the zero-point terms cover, with those under 50 cm⁻¹ raised to that. The spread is that of the methods with dispersion. It isn't the whole error, since tunnelling, other paths, anharmonic motion and the other atoms' entropy are left out. None is given where a barrier is too low for the theory, or from a molecule that the method binds by under 3kT. They haven't been checked against measurements, and aren't rates of growth or etching.", "tables": [{"of": "From the gas over the saddle. It's for a free site and an ideal gas at 1 Torr, and holds while adsorbed molecules mostly desorb again. None is given where they would mostly fill the site.", "rates": [{"celsius": 300, "log10_per_second": {"r²SCAN+rVV10": 2.8, "HSE06-D3(BJ)": 3.8, "rev-vdW-DF2": 1.7, "RPBE": -2.6, "ωB97M-V on a cluster": 3.1}, "spread_in_decades": 2.1}, {"celsius": 400, "log10_per_second": {"r²SCAN+rVV10": 2.5, "HSE06-D3(BJ)": 3.4, "rev-vdW-DF2": 1.6, "RPBE": -2.1, "ωB97M-V on a cluster": 2.8}, "spread_in_decades": 1.8}, {"celsius": 500, "log10_per_second": {"r²SCAN+rVV10": 2.4, "HSE06-D3(BJ)": 3.2, "rev-vdW-DF2": 1.6, "RPBE": -1.6, "ωB97M-V on a cluster": 2.6}, "spread_in_decades": 1.6}]}, {"of": "From the path's start over the saddle. The molecule can desorb instead, so this doesn't rank gases by how readily they react.", "rates": [{"celsius": 300, "log10_per_second": {"r²SCAN+rVV10": 10.8, "HSE06-D3(BJ)": 10.8, "rev-vdW-DF2": 10.0, "RPBE": null, "ωB97M-V on a cluster": 10.0}, "spread_in_decades": 0.8}, {"celsius": 400, "log10_per_second": {"r²SCAN+rVV10": 10.9, "HSE06-D3(BJ)": 10.9, "rev-vdW-DF2": 10.2, "RPBE": null, "ωB97M-V on a cluster": 10.2}, "spread_in_decades": 0.7}, {"celsius": 500, "log10_per_second": {"r²SCAN+rVV10": 11.0, "HSE06-D3(BJ)": 11.0, "rev-vdW-DF2": 10.4, "RPBE": null, "ωB97M-V on a cluster": 10.4}, "spread_in_decades": 0.6}]}, {"of": "Backwards from the path's end over the saddle.", "rates": [{"celsius": 300, "log10_per_second": {"r²SCAN+rVV10": -2.9, "HSE06-D3(BJ)": -3.3, "rev-vdW-DF2": -1.2, "RPBE": -1.1, "ωB97M-V on a cluster": -3.6}, "spread_in_decades": 2.4}, {"celsius": 400, "log10_per_second": {"r²SCAN+rVV10": -0.7, "HSE06-D3(BJ)": -0.9, "rev-vdW-DF2": 0.8, "RPBE": 0.9, "ωB97M-V on a cluster": -1.2}, "spread_in_decades": 2.0}, {"celsius": 500, "log10_per_second": {"r²SCAN+rVV10": 1.0, "HSE06-D3(BJ)": 0.8, "rev-vdW-DF2": 2.3, "RPBE": 2.4, "ωB97M-V on a cluster": 0.6}, "spread_in_decades": 1.7}]}]}, "states": {"about": "All of these are r²SCAN+rVV10's, unless a key names another method. An atom's number is its place in the cell, and a bonded neighbour is any atom within about 1.3 times the sum of the covalent radii, which at a saddle can be a mere contact. Energies count from the surface before the step, with any arriving gas far away. An imaginary wavenumber is from DFT's curvature along a direction that the optimiser's model gave, so its size is a lower limit. Stiff vibrations are the harmonic ones above 1300 cm⁻¹, of the atoms around the reacting bonds alone. Bader's charges are left out where their basins were doubtful, and on a slab with covalent bonds between like atoms, where their signs can mislead. Löwdin's are on another scale, and are too positive by the electrons that their orbitals miss, as their mean shows. A slab's gap and edges are those of the whole thin slab at its k-points, surface states and underside included, so they aren't the material's own. Those points omit Γ, so they can overstate even the slab's gap, and serve only to compare states. Where a molecule has no bound empty level, its LUMO is a state of its box. The dipole is the whole cell's, and is positive where its positive end is on top.", "in_order": [{"state": "the surface before the step", "is": "a minimum", "bonded_neighbours_Å": {"Ge11": "Si12 2.42, Ge23 2.52, Ge27 2.52", "Si12": "Ge28 2.38, Ge24 2.38, Ge11 2.42"}, "loewdin_charges_e": {"Ge11": -0.14, "Si12": 0.28, "mean of all atoms": 0.03}, "gap_eV": {"r²SCAN+rVV10": 1.11, "HSE06-D3(BJ)": 1.48}, "band_edges_from_the_vacuum_eV": {"r²SCAN+rVV10": {"highest_filled": -5.08, "lowest_empty": -3.97}, "HSE06-D3(BJ)": {"highest_filled": -5.24, "lowest_empty": -3.75}}, "dipole_e_Å": 0.13}, {"state": "the arriving gas", "is": "a molecule of SiH₂Cl₂", "lengths_Å": {"Si159–Cl160": 2.04}, "stiff_vibrations_per_cm": [2268, 2280], "bonded_neighbours_Å": {"Si159": "H162 1.47, H163 1.47, Cl160 2.04, Cl161 2.04", "Cl160": "Si159 2.04"}, "loewdin_charges_e": {"Si159": 0.97, "Cl160": -0.24, "mean of all atoms": 0.07}, "homo_lumo_gap_eV": {"r²SCAN+rVV10": 7.38, "HSE06-D3(BJ)": 8.03}}, {"state": "the path's start", "is": "a minimum", "energy_eV": -0.38, "lengths_Å": {"Si159–Ge11": 3.6, "Cl160–Si12": 2.67, "Si159–Cl160": 2.1}, "stiff_vibrations_per_cm": [2285, 2315], "bonded_neighbours_Å": {"Ge11": "Si12 2.47, Ge23 2.52, Ge27 2.52", "Si12": "Ge28 2.39, Ge24 2.39, Ge11 2.47, Cl160 2.67", "Si159": "H163 1.47, H162 1.47, Cl161 2.04, Cl160 2.10", "Cl160": "Si159 2.10, Si12 2.67"}, "loewdin_charges_e": {"Ge11": -0.21, "Si12": 0.29, "Si159": 0.94, "Cl160": -0.14, "mean of all atoms": 0.03}, "gap_eV": {"r²SCAN+rVV10": 1.54, "HSE06-D3(BJ)": 1.92}, "dipole_e_Å": 0.37}, {"state": "the saddle", "is": "a saddle", "energy_eV": -0.28, "lengths_Å": {"Si159–Ge11": 2.88, "Cl160–Si12": 2.35, "Si159–Cl160": 2.21}, "angles_deg": {"Cl160–Si159–Ge11": 82, "Si159–Cl160–Si12": 104}, "imaginary_wavenumber_per_cm": 62, "stiff_vibrations_per_cm": [2246, 2299], "bonded_neighbours_Å": {"Ge11": "Si12 2.43, Si159 2.88, Ge23 2.48, Ge27 2.48", "Si12": "Cl160 2.35, Ge28 2.39, Ge24 2.39, Ge11 2.43", "Si159": "H162 1.47, H163 1.47, Cl161 2.10, Cl160 2.21, Ge11 2.88", "Cl160": "Si159 2.21, Si12 2.35"}, "loewdin_charges_e": {"Ge11": -0.19, "Si12": 0.32, "Si159": 0.84, "Cl160": -0.07, "mean of all atoms": 0.03}, "gap_eV": {"r²SCAN+rVV10": 1.72, "HSE06-D3(BJ)": 2.11}, "dipole_e_Å": 0.04}, {"state": "the path's end", "is": "a minimum", "energy_eV": -2.02, "lengths_Å": {"Si159–Ge11": 2.38, "Cl160–Si12": 2.08, "Si159–Cl160": 4.45}, "stiff_vibrations_per_cm": [2197, 2211], "bonded_neighbours_Å": {"Ge11": "Si159 2.38, Si12 2.47, Ge27 2.46, Ge23 2.46", "Si12": "Cl160 2.08, Ge24 2.41, Ge28 2.41, Ge11 2.47", "Si159": "H163 1.48, H162 1.48, Cl161 2.06, Ge11 2.38", "Cl160": "Si12 2.08"}, "loewdin_charges_e": {"Ge11": -0.1, "Si12": 0.44, "Si159": 0.66, "Cl160": -0.23, "mean of all atoms": 0.03}, "gap_eV": {"r²SCAN+rVV10": 1.76, "HSE06-D3(BJ)": 2.15}, "dipole_e_Å": -0.07}]}, "structures": {"about": "Positions in Å of the reacting groups and the atoms that hold them, with the vacuum along +z. The slab is periodic in its plane, so two bonded atoms may be printed a cell apart. The minima and saddles are r²SCAN+rVV10's.", "the path's start": "Ge11 8.61 8.00 15.70; Si12 10.97 8.00 14.98; Ge23 8.13 6.10 14.12; Ge24 11.89 5.99 14.05; Ge27 8.13 9.90 14.12; Ge28 11.89 10.01 14.05; Si159 10.61 8.06 18.69; Cl160 12.21 8.00 17.34; Cl161 11.46 8.11 20.54; H162 9.88 9.30 18.44; H163 9.86 6.81 18.52", "the saddle": "Ge11 8.68 8.00 15.56; Si12 11.05 8.00 15.03; Ge23 8.11 6.07 14.11; Ge24 11.90 5.98 14.06; Ge27 8.11 9.93 14.11; Ge28 11.90 10.02 14.06; Si159 9.59 7.99 18.30; Cl160 11.57 8.00 17.32; Cl161 10.44 7.99 20.21; H162 8.93 9.30 18.29; H163 8.94 6.68 18.27", "the path's end": "Ge11 8.77 8.00 15.34; Si12 11.24 8.00 15.27; Ge23 8.12 6.01 14.05; Ge24 11.87 6.02 14.07; Ge27 8.13 9.99 14.05; Ge28 11.87 9.98 14.07; Si159 7.62 8.00 17.43; Cl160 12.06 8.00 17.18; Cl161 8.85 8.04 19.08; H162 6.74 9.19 17.50; H163 6.78 6.78 17.52"}, "notes_on_the_results": {"doubts": ["One of the potential's lowest adsorbed complexes reacted as DFT relaxed it, by this step or another, so there may be a way with no barrier, or a deeper well before the saddle."]}, "run_times": ["relaxations with the learned potential PET-MAD and D3(BJ) (158 atoms): 51 s on 8 vCPUs (AMD EPYC).", "r²SCAN+rVV10 relaxation in our DFT code, with the learned potential PET-MAD choosing the steps, 9 runs (158 to 163 atoms): 145 to 732 s each on 16 vCPUs (AMD EPYC, Intel Xeon).", "r²SCAN+rVV10 single point in our DFT code, with a search for lower electronic states, 12 runs (158 to 163 atoms): 281 to 1,430 s each on 16 vCPUs (AMD EPYC, AMD EPYC 9755, Intel Xeon, Intel Xeon 6975P-C).", "search for the step's paths with the learned potential PET-MAD and D3(BJ) (163 atoms): 2,083 s on 16 vCPUs (AMD EPYC).", "r²SCAN+rVV10 relaxation of a molecule in our DFT code, with the learned potential PET-MAD choosing the steps (5 atoms): 17 s on 8 vCPUs (AMD EPYC).", "r²SCAN+rVV10 single point of a molecule in our DFT code, with a search for lower electronic states (5 atoms): 21 s on 8 vCPUs (AMD EPYC).", "r²SCAN+rVV10 search for saddles and their ends in our DFT code, with the learned potential PET-MAD choosing the steps (163 atoms): 9,181 s on 16 vCPUs (Intel Xeon).", "search for the lowest product with the learned potential PET-MAD and D3(BJ) (163 atoms): 284 s on 16 vCPUs (Intel Xeon).", "rev-vdW-DF2 single point in our DFT code, with a search for lower electronic states, 2 runs (158 to 163 atoms): 185 to 424 s each on 16 vCPUs (AMD EPYC, AMD EPYC 9755).", "RPBE single point in our DFT code, with a search for lower electronic states, 2 runs (158 to 163 atoms): 187 to 304 s each on 16 vCPUs (AMD EPYC, Intel Xeon).", "HSE06-D3(BJ) single point in our DFT code, with a search for lower electronic states, 2 runs (158 to 163 atoms): 40 to 42 s each on one H100.", "ωB97M-V single point in our DFT code, with a search for lower electronic states (163 atoms): 135 s on one H100.", "rev-vdW-DF2 single point of a molecule in our DFT code, with a search for lower electronic states (5 atoms): 11 s on 8 vCPUs (AMD EPYC).", "RPBE single point of a molecule in our DFT code, with a search for lower electronic states (5 atoms): 7 s on 8 vCPUs (AMD EPYC).", "HSE06-D3(BJ) single point of a molecule in our DFT code, with a search for lower electronic states (5 atoms): 16 s on 8 vCPUs (AMD EPYC).", "a run of our DFT code that needed more memory (158 atoms): 569 s on 16 vCPUs (AMD EPYC).", "rev-vdW-DF2 single points on 3 structures in our DFT code, with a search for lower electronic states (163 atoms): 1,031 s on 16 vCPUs (Intel Xeon).", "RPBE single points on 3 structures in our DFT code, with a search for lower electronic states (163 atoms): 597 s on 16 vCPUs (Intel Xeon).", "HSE06-D3(BJ) single points on 3 structures in our DFT code, with a search for lower electronic states (163 atoms): 137 s on one H100.", "r²SCAN+rVV10 force constants by finite differences in our DFT code, 4 runs (158 to 163 atoms): 982 to 5,705 s each on 16 vCPUs (AMD EPYC, Intel Xeon).", "r²SCAN+rVV10 force constants by finite differences in our DFT code (5 atoms): 58 s on 8 vCPUs (AMD EPYC).", "single points of a molecule or a capped cluster in HSE06-D3(BJ), ωB97M-V, r²SCAN+rVV10, in a triple-zeta basis, in our DFT code, 2 runs (5 to 21 atoms): 3 to 51 s each on 8 vCPUs (AMD EPYC, Intel Xeon).", "single points of a molecule or a capped cluster in HSE06-D3(BJ), ωB97M-V, r²SCAN+rVV10, in a triple-zeta basis, in our DFT code, 3 runs (26 atoms): 35 to 52 s each on 16 vCPUs (AMD EPYC)."]}